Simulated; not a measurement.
{"formula": "Fe2AsP3", "space_group": "Pm", "property": "relaxed structure and formation energy", "method": {"name": "r²SCAN", "program": "dft", "known_error": "On compounds other than oxides and halides in our tests, it missed measured formation enthalpies by 0.06 eV per atom and volumes by 1.6% on average. Its competing phases and elements may have used any of our builds. Put on one zero, their energies agreed within 0.13 meV per atom in nine of ten, but about one magnetic run in fifty ended in another state."}, "notes": ["A learned potential took the relaxation's first steps, and DFT finished it. No distortion of lower symmetry was looked for, except any that an order of spins or orbitals brings, so the crystal may be unstable against one.", "The hull is built from a list of measured and predicted phases of these elements, in the same method. Most of those were relaxed by a learned potential and then loosely by DFT, which in a few left the potential's cell as it was.", "In our tests the cohesive energies of 22 transition metals missed by 0.4 eV per atom on average, and a compound carries its elements' errors in proportion.", "A label such as Fe1 counts that element's sites, in the structure's order.", "Our list of phases has no other structure of this formula, so none was compared.", "r²SCAN puts the magnetic metals Cr, Fe and Co too low in energy beside many of their compounds, so one that has been made can seem unstable, most of all where that element is among its competing phases. In our tests, the formation energies of CoSb, Co₂P, Zr₂Co, HfCo₂, FeGe, FeSi and Cr₃Si lay about 0.1 to 0.2 eV per atom above measured ones, but those of Pt's alloys with Cr or Fe (CrPt₃, FePt, FePt₃ and Fe₃Pt) lay about as far below."], "caution": "Some of these results are doubtful; see the notes after them.", "structure": {"cell": {"a": 5.01, "b": 2.759, "c": 5.72, "beta": 90.67}, "sites": [["Fe", "1a", 0, 0, 0], ["Fe", "1b", 0.4839, 0.5, 0.5139], ["As", "1a", 0.8254, 0, 0.3768], ["P", "1a", 0.1757, 0, 0.6466], ["P", "1b", 0.3236, 0.5, 0.1382], ["P", "1b", 0.6671, 0.5, 0.8777]], "relaxed_in": "r²SCAN", "before_relaxation": {"source": "a calculated one from the Open Quantum Materials Database", "space_group": "Pm", "cell": {"a": 5.038, "b": 2.759, "c": 5.719, "beta": 90.79}, "sites": [["Fe", "1a", 0, 0, 0], ["Fe", "1b", 0.4832, 0.5, 0.5145], ["As", "1a", 0.8255, 0, 0.3758], ["P", "1a", 0.1759, 0, 0.6496], ["P", "1b", 0.3244, 0.5, 0.1403], ["P", "1b", 0.6663, 0.5, 0.8772]]}}, "values": {"formation_energy_eV_per_atom": -0.338, "energy_above_hull_meV_per_atom": 29, "cohesive_energy_eV_per_atom": 4.06, "band_gap_eV": 0.52, "gap_is_direct": false, "least_direct_gap_eV": 0.82, "density_g_per_cm3": 5.87, "volume_Å3_per_atom": 13.18, "magnetic_order": "none", "dimensions_of_bonding": 3, "is_polar": true, "nearest_neighbours_Å": {"Fe–P": 2.21, "As–P": 2.32}, "neighbours": {"Fe1": "5 P (1 at 2.21, 2 at 2.26 and 2 at 2.27 Å), 1 As at 2.34 Å and 2 Fe at 2.76 Å [FeP₅As octahedron, angles 75 to 105°]", "Fe2": "4 P (2 at 2.21, 1 at 2.26 and 1 at 2.29 Å), 2 As at 2.34 Å and 2 Fe at 2.76 Å [FeP₄As₂ octahedron, angles 72 to 105°]", "As": "1 P at 2.32 Å, 3 Fe at 2.34 Å and 2 As at 2.76 Å", "P1": "3 Fe at 2.21 Å and 1 As at 2.32 Å", "P2": "3 Fe (2 at 2.26 and 1 at 2.29 Å) and 1 P at 2.29 Å", "P3": "3 Fe (1 at 2.26 and 2 at 2.27 Å) and 1 P at 2.29 Å"}, "lowest_mixture_of_other_formulas": [{"formula": "FeP2", "space_group": "Pnnm", "share_of_atoms": 0.5, "formation_energy_eV_per_atom": -0.433, "structure_is_from": "the Materials Project"}, {"formula": "FeP", "space_group": "Pnma", "share_of_atoms": 0.333, "formation_energy_eV_per_atom": -0.45, "structure_is_from": "the Materials Project"}, {"formula": "As", "share_of_atoms": 0.167}], "energy_above_that_mixture_meV_per_atom": 29}, "notes_on_the_results": {"notes": ["With a gap as narrow as this crystal's, r²SCAN can put the wrong valley lowest, as it does in Ge.", "Through its 5 P, Fe1 shares edges with 2 Fe, and corners with 6 Fe (Fe–P–Fe 125 to 127°). Through its 4 P, Fe2 shares corners with 8 Fe (Fe–P–Fe 77 to 127°). That count leaves out As.", "The formation energy is relative to ferromagnetic bcc Fe, black As (not its usual form) and black P (measured enthalpies usually start from red P or else from white P, which lies higher).", "No moments survive from a start with parallel spins.", "The band gap is indirect, from a point near k = (0, 0.21, 0.5) to a point near k = (0, 0.26, 0). The least direct gap lies at a point near k = (0.01, 0.27, −0.26). Here k is in the reciprocal axes of the conventional cell.", "At its size, the gap in r²SCAN is typically 20 to 40% too narrow, by our tests, and can be under half the real one."]}, "run_times": {"relaxation_and_ground_state": ["The learned potential PET-OMat, first guess at the structure, which DFT may not use (6 atoms): 9 s on 4 vCPUs (Intel Xeon).", "r²SCAN single point, 3 runs (6 atoms): from 9 s (108 k-points, spin-polarised) to 17 s (480 k-points) on 4 vCPUs (AMD EPYC), summing to 42 s.", "r²SCAN relaxation (6 atoms, 240 k-points, 7 steps): 16 s on 4 vCPUs (AMD EPYC).", "r²SCAN single point with band energies, 3 runs (6 atoms, 270 k-points): from 9 s (bands at 15 k-points) to 21 s (bands at 413 k-points) on 4 vCPUs (AMD EPYC), summing to 40 s.", "Together these used 7.1 vCPU-minutes."]}}